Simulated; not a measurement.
{"formula": "SrAg2GaS4", "space_group": "I-42m", "property": "Bader charges", "method": {"name": "r²SCAN, with Bader's analysis of the density", "program": "our DFT code", "known_error": "In our tests on over 100 crystals, our DFT code's and VASP's mean charges of an element differed by 0.01 e in the median, and by about 0.3 e at most, in perchlorates, where our DFT code's match a calculation with all the electrons."}, "notes": ["A Bader charge is not an oxidation state: in a salt it's usually smaller, and in an alloy it also counts how the atoms share the space.", "Our own script averages the atoms' charges, and gives any maximum of the density on a bond between two like atoms of a non-metal or metalloid to those atoms.", "Electrons between the atoms, as in an electride, count as an atom's unless the density has a maximum there."], "values": {"mean_charges_e": {"Ag": 0.46, "Sr": 1.58, "Ga": 1.3, "S": -0.95}, "mean_basin_volumes_Å3": {"Ag": 20.4, "Sr": 18.7, "Ga": 11.9, "S": 25.7}}, "structure": {"cell": {"a": 6.815, "c": 7.496}, "sites": [["Ag", "4d", 0, 0.5, 0.25], ["Sr", "2a", 0, 0, 0], ["Ga", "2b", 0, 0, 0.5], ["S", "8i", 0.1952, 0.1952, 0.3274]], "relaxed_in": "r²SCAN", "starting_structure": "a calculated one from the Alexandria database"}, "ground_state": {"method": "r²SCAN", "program": "our DFT code", "energy_above_hull_meV_per_atom": 11, "magnetic_order": "none"}, "run_times": {"this_property": ["Our DFT code, r²SCAN single point with Bader charges (8 atoms, 8×8×8 k-mesh): 21 s on 4 vCPUs (AMD EPYC)."]}}